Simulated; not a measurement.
{"formula": "Ag2PbRuCl8", "space_group": "P-1", "property": "magnetic ground state among collinear orders", "method": {"name": "r²SCAN+rVV10", "program": "dft", "known_error": "On insulators without a U in our tests, it told rightly whether a magnet has a net moment or is an antiferromagnet in 124 of 135, missed measured ordered moments by 0.4 μB on average, and gave an order to 9 of 22 that really have none. Its competing phases and elements may have used any of our builds. Put on one zero, their energies agreed within 0.13 meV per atom in nine of ten, but about one magnetic run in fifty ended in another state."}, "notes": ["The moments are spins alone, and a site's is that within a sphere whose radius is about 0.4 of its atom's shortest bond. That holds only a third to three quarters of a 4d or 5d ion's spin.", "A label such as Cl2 counts that element's sites, in the structure's order.", "The values with spin–orbit coupling rest on a further run, with no atom moved and the spins started along c. All the others leave it out.", "Without a U, the gap in r²SCAN+rVV10 of a compound with moments on an open d shell can be several times too narrow.", "The magnetic orders were compared without spin–orbit coupling, which is strong on Ru, and can change which is lowest."], "caution": "Some of these results are doubtful; see the notes after them.", "values": {"magnetic_order": "antiferromagnetic", "kind_of_order_is_decided_in_this_method": true, "net_moment_μB_per_formula_unit": 0.0, "site_moments_μB": {"Ag": [0.03, -0.03], "Ru": [1.11, -1.11], "Cl2": [0.05, -0.05], "Cl3": [0.07, -0.07]}, "with_spin_orbit": {"sizes_of_spin_moments_μB": {"Ru": 1.1}}, "without_it_on_the_same_k_points": {"sizes_of_spin_moments_μB": {"Ru": 1.11}}, "list_of_orders": [{"order": "the ground state's order (spins opposed in all of the Ru–Ru pairs at 6.14 Å, all at 6.36 Å and all at 7.99 Å)", "energy_meV_per_magnetic_atom": -11.7}, {"order": "spins opposed in none of the Ru–Ru pairs at 6.14 Å, all at 6.36 Å and none at 7.99 Å", "energy_meV_per_magnetic_atom": -10.9}, {"order": "spins opposed in all of the Ru–Ru pairs at 6.14 Å, all at 6.36 Å and none at 7.99 Å", "energy_meV_per_magnetic_atom": -5.4}, {"order": "spins opposed in none of the Ru–Ru pairs at 6.14 Å, all at 6.36 Å and all at 7.99 Å", "energy_meV_per_magnetic_atom": -4.3}, {"order": "parallel spins", "energy_meV_per_magnetic_atom": 0}]}, "structure": {"cell": {"a": 6.356, "b": 6.137, "c": 8.111, "alpha": 66.6, "beta": 87.78, "gamma": 78.8}, "sites": [["Ag", "2i", 0.4735, 0.2484, 0.2249], ["Pb", "1a", 0, 0, 0], ["Ru", "1b", 0, 0, 0.5], ["Cl", "2i", 0.0308, 0.2984, 0.2095], ["Cl", "2i", 0.1389, 0.2198, 0.6332], ["Cl", "2i", 0.3438, 0.8047, 0.4806], ["Cl", "2i", 0.4268, 0.7282, 0.0883]], "relaxed_in": "r²SCAN+rVV10", "starting_structure": "a calculated one from the Alexandria database"}, "ground_state": {"method": "r²SCAN+rVV10", "program": "dft", "energy_above_hull_meV_per_atom": 40}, "notes_on_the_results": {"notes": ["By their coarse meshes of k-points, the list's energies can be several meV off.", "The crystal's relaxation moved far from the starting structure.", "Spins are opposed in all of the Ru–Ru pairs at 6.14 Å and in all at 6.36 Å. The spins form alternating (110) layers, 4.6 Å apart. With its spins parallel, the net moment is 2.00 μB per formula unit, which counts the spin outside the spheres too.", "This is the lowest state found from 17 collinear starts. The list's distances and energies, per Ru, are from rougher runs with fewer k-points, on the structure relaxed from parallel spins. With the full k-points, and relaxed only where that promised a gain, this state lies 11.8 meV per Ru below parallel spins. Relaxing this order promised next to no gain, so its structure is the one to which the parallel start relaxed. The list leaves out further states, from −2.2 up."]}}